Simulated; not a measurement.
{"formula": "Cs2Tl2CaCl6", "space_group": "C2/m", "property": "band gap", "method": {"name": "HSE06, without phonons or spin–orbit coupling, but for the values that name the coupling", "program": "dft", "known_error": "In our tests on ten halides of Tl or Pb, HSE06 without spin–orbit coupling missed the measured gap by 0.3 eV on average, either way."}, "notes": ["HSE06's band edges were sought on its k-mesh, at points where the ground state's bands lie at or near their edges, and where its own levels pointed to a narrower gap. So a place that symmetry doesn't fix is usually taken from those bands, and is only rough.", "The change that spin–orbit coupling makes to the gap is from HSE06 made self-consistent with it.", "In our tests on five halides of Tl or Pb, HSE06's gap with the coupling was 0.4 to 1.0 eV narrower than the measured one.", "Coordinates of k are in the reciprocal axes of the conventional cell."], "structure": {"cell": {"a": 8.622, "b": 13.536, "c": 7.108, "beta": 111.61}, "sites": [["Cs", "4g", 0, 0.3483, 0], ["Tl", "4h", 0, 0.1805, 0.5], ["Ca", "2a", 0, 0, 0], ["Cl", "4i", 0.1741, 0, 0.7472], ["Cl", "8j", 0.211, 0.144, 0.2307]], "relaxed_in": "r²SCAN+rVV10", "starting_structure": "a calculated one from the Alexandria database"}, "values": {"band_gap_eV": 4.8, "gap_type": "indirect", "valence_top_at": "zone-boundary point k = (0.5, 0.5, 0)", "conduction_bottom_at": "zone-boundary point k = (0, 0, 0.5)", "least_direct_gap_eV": 4.9, "least_direct_gap_at": "near k = (0.56, 0.03, 0)", "band_gap_with_spin_orbit_eV": 4.56, "least_direct_gap_with_spin_orbit_eV": 4.63}, "ground_state": {"method": "r²SCAN+rVV10", "program": "dft", "energy_above_hull_meV_per_atom": 76, "band_gap_eV": 4.21, "band_gap_with_spin_orbit_eV": 3.94, "magnetic_order": "none"}, "run_times": {"this_property": ["HSE06 single point with band energies, 2 runs (11 atoms): 14 s (12 k-points, bands at 2 k-points) and 20 s (20 k-points, bands at 5 k-points) on 16 vCPUs (Intel Xeon).", "HSE06+SOC single point with band energies (11 atoms, 12 k-points, bands at 2 k-points): 1.8 min on 16 vCPUs (Intel Xeon).", "Together these used 38 vCPU-minutes."]}}